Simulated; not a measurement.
{"step": "cyclo[C(CF3)CHC(CF3)OSiHO]* → SiHOC(CF3)(CHC(CF3)(O))*", "face": "Cu(111)", "about": "Part of a network of reactions for the thermal atomic layer deposition of Cu on itself. The slab was cut from the crystal at rev-vdW-DF2's lattice (a = 3.608 Å), and is 6.2 Å thick, with its lowest 50% of atoms held. In rev-vdW-DF2's tests of this slab with Cl, CO and an adatom, a finer k-mesh than the energies' moved an energy of adsorption by up to 0.02 eV (1.4%), a wider cell (where the site was the same) by 0.03 eV (2.2%), and more held layers by 0.04 eV (3.0%), where the percentages are of those energies' mean size.", "method": "Plane-wave PAW DFT in our DFT code. rev-vdW-DF2 made the structures and vibrations, from starts that learned potentials proposed, and r²SCAN+rVV10, optB88-vdW and RPBE are single points on those structures. optB88-vdW is close kin to rev-vdW-DF2, so their agreement shows little, and RPBE has no dispersion, so it binds large fragments too weakly. A star marks what is adsorbed. Each fragment is alone in its cell on a clean face, where a film that grows is crowded and rough. Energies are electronic, with no zero-point energy unless they say so. The slab is Cu100, with its lowest 50 atoms held, in a cell of 1.41 nm² by 25 Å, with a dipole correction. Its k-mesh is 2×2 shifted for structures and 3×3 shifted for energies, which are extrapolated from a Gaussian smearing of 0.2 eV. Each energy had a search for lower electronic states. rev-vdW-DF2's also tested for a magnet, and the other methods have spin only where it found one. Wavenumbers are with the slab held still, so by the reduced mass the stretch of a bond to one of its atoms is too low, by up to about half where that atom is much the lighter. Reactants and products are each at their lowest found, and apart, from runs that aren't among those timed here. Atoms count as bonded within 1.22 times the sum of their covalent radii plus 0.1 Å, and hollows of different stacking aren't told apart.", "search": "The learned potential PET-MAD began 18 scans and 40 guesses with the bonds half made, and refined the lowest, which it also tried at 24 other places. Another learned potential climbed from 32 copies of the lowest tops. DFT tried 3 of the lowest paths, and a lower one may exist. Moves between sites and conformers are taken to be faster than the step. One calculator jumped between all these structures, which is the likely cause of any warning on its trajectory's energy.", "known_errors": ["Against 15 barriers of small molecules on Ru, Rh, Ir and NiAl, derived from measurements (three are those of functionals that match molecular beams, one of them RPBE), the mean absolute error was 0.41 eV (46% of the mean size) in rev-vdW-DF2, 0.50 (55%) in r²SCAN+rVV10, 0.35 (39%) in optB88-vdW and 0.16 (18%) in RPBE. On average rev-vdW-DF2 put the 7 from the gas 0.56 eV (77%) too low, the 5 splittings on the surface 0.29 eV (31%) too low and the 3 recombinations 0.28 eV (22%) too high. In rev-vdW-DF2, 29 differences between them of over 0.2 eV (0.87 on average) were 58% off, and 86% had the right sign. So rev-vdW-DF2 missed our pass mark (0.2 eV and 25%, with differences under 50% off and 85% right in sign). RPBE met it. Trends between faces are barely tested. No measured case had a halogen, a precursor or a large ligand, or was on Mo or a silicide.", "A random 162 steps were searched again on PET-MAD alone, about three times as hard and from another seed. In rev-vdW-DF2 its top was over 0.1 eV lower (about 14% of a typical barrier) in 24, and that much higher in 11. Only 10 of the lower ones were converged saddles that lead to the products, and those were at most 0.5 eV lower.", "As a test of the program alone, VASP made r²SCAN+rVV10 single points on the same structures for 1099 steps of smaller fragments without spin. Its barriers differed from our DFT code's by a mean 0.004 eV (0.6% of their mean size), and by at most 0.03."], "outcome": "The top is a saddle that was converged on DFT's forces, with a negative curvature along its mode. DFT relaxations from its two sides gave the structures before and after it. Those could stop at 0.05 eV/Å, so either may be a shelf and no true minimum.", "top_above_the_reactants_eV": {"rev-vdW-DF2": 1.0, "r²SCAN+rVV10": 0.94, "optB88-vdW": 1.06, "RPBE": 1.26, "range": "0.32 eV, 30% of their mean size (0.12 eV without RPBE)"}, "reaction_energy_eV": {"rev-vdW-DF2": 0.97, "r²SCAN+rVV10": 0.85, "optB88-vdW": 1.03, "RPBE": 1.25, "range": "0.40 eV, 39% of their mean size (0.18 eV without RPBE)", "signs": "agree"}, "rates": {"about": "By transition-state theory, at kT/h over the highest in free energy of the top and the two sides, with no tunnelling, diffusion or count of equivalent paths. Where two fragments meet, a constant is per site, and is to be multiplied by both coverages. The adsorbate's atoms vibrate harmonically on a rigid slab, with imaginary modes and those under 50 cm⁻¹ raised to that, which understates the entropy of what is loosely bound.", "°C": [200, 300, 400], "forward": {"rev-vdW-DF2_zero_point_change_to_the_top_eV": -0.06, "rev-vdW-DF2_prefactor_over_the_top_at_300_°C_per_s": "4.8e+12", "log10_rate_constant_per_s": {"rev-vdW-DF2": [2.6, 4.4, 5.7], "r²SCAN+rVV10": [3.3, 5.0, 6.2], "optB88-vdW": [2.0, 3.9, 5.3], "RPBE": [-0.1, 2.2, 3.8], "range": [3.4, 2.8, 2.4], "range_without_RPBE": [1.3, 1.1, 0.9]}}, "backward": {"rev-vdW-DF2_zero_point_change_to_the_top_eV": -0.01, "rev-vdW-DF2_prefactor_over_the_top_at_300_°C_per_s": "3.4e+12", "log10_rate_constant_per_s": {"rev-vdW-DF2": [12.2, 12.3, 12.3], "r²SCAN+rVV10": [11.6, 11.8, 11.9], "optB88-vdW": [12.3, 12.3, 12.4], "RPBE": [12.5, 12.5, 12.5], "range": [0.9, 0.7, 0.6], "range_without_RPBE": [0.7, 0.5, 0.5]}}}, "in_rev-vdW-DF2": {"apart": {"cyclo[C(CF3)CHC(CF3)OSiHO]*": "C to 1 Cu; Si to 3 Cu", "SiHOC(CF3)(CHC(CF3)(O))*": "O to 2 Cu; C to 1 Cu (×2); Si to 3 Cu"}, "along_the_path": {"before": {"eV_against_the_top_on_the_structures_mesh": -1.04, "parting_O13–Si14_Å": 1.72, "bonded": "C to 1 Cu; Si to 2 Cu"}, "top": {"eV_against_the_top_on_the_structures_mesh": 0.0, "parting_O13–Si14_Å": 2.71, "bonded": "C to 1 Cu (×3); O to 1 Cu; Si to 3 Cu"}, "after": {"eV_against_the_top_on_the_structures_mesh": -0.03, "parting_O13–Si14_Å": 3.13, "bonded": "C to 1 Cu (×3); O to 2 Cu; Si to 3 Cu"}}, "at_the_top": {"bonds_to_the_slab_Å": {"C5–Cu(s)": [2.07], "C6–Cu(s)": [2.34], "C8–Cu(s)": [2.32], "O13–Cu(s)": [2.23], "Si14–Cu(s)": [2.35, 2.38, 2.47]}, "own_bonds_Å": {"F1–C2": 1.37, "C2–F3": 1.36, "C2–F4": 1.35, "C2–C5": 1.52, "C5–C6": 1.48, "C6–C8": 1.4, "C8–C9": 1.53, "C9–F10": 1.36, "C9–F11": 1.35, "C9–F12": 1.36, "C8–O13": 1.32, "Si14–H15": 1.49, "C5–O16": 1.42, "Si14–O16": 1.66}, "bader_charge_e": -0.64, "bader_charges_e": {"F1": -0.65, "C2": 1.72, "F3": -0.61, "F4": -0.64, "C5": 0.37, "C6": -0.09, "C8": 0.62, "C9": 1.74, "F10": -0.64, "F11": -0.61, "F12": -0.65, "O13": -1.09, "Si14": 1.71, "O16": -1.29}, "work_function_eV": {"clean": 5.04, "with_it": 5.35}, "d_band_centre_of_the_bonded_atoms_when_clean_eV": -2.45, "largest_move_of_a_slab_atom_Å": 0.17, "wavenumbers_cm-1": "70i 24 41 47 64 67 76 85 113 125 184 199 230 246 263 284 300 313 360 389 419 456 472 504 536 546 595 619 644 705 714 783 790 832 886 979 1025 1055 1069 1083 1088 1128 1169 1214 1310 1440 2132 3078", "structure_Å": "F1 0.00 0.00 2.66; C2 -0.23 1.30 3.02; F3 0.05 1.38 4.34; F4 -1.56 1.53 2.89; C5 0.61 2.27 2.20; C6 2.05 1.96 2.29; H7 2.32 0.97 2.68; C8 3.06 2.93 2.27; C9 4.31 2.62 3.11; F10 4.62 1.30 3.14; F11 4.09 3.02 4.39; F12 5.41 3.29 2.68; O13 2.93 4.18 1.88; Si14 0.33 4.96 1.88; H15 0.37 5.95 3.00; O16 0.31 3.55 2.75; Cu(s) 0.34 2.12 0.15; Cu(s) 2.95 2.03 0.14; Cu(s) 4.21 4.40 0.07; Cu(s) -0.94 4.40 -0.01; Cu(s) 1.66 4.43 -0.02; Cu(s) 0.37 6.58 0.02"}}, "run_times": ["a search for a fragment's poses with the learned potential PET-MAD (116 atoms): 1,639 s on 16 vCPUs (Intel Xeon).", "a search for a step's saddles with the learned potential PET-MAD (116 atoms): 971 s on 16 vCPUs (AMD EPYC).", "rev-vdW-DF2 search for a saddle and its ends in our DFT code, with the learned potential PET-MAD choosing the steps, 2 runs (116 atoms): 2,118 to 2,844 s each on 16 vCPUs (Intel Xeon).", "rev-vdW-DF2 relaxation of a slab in our DFT code (100 atoms): 52 s on 16 vCPUs (AMD EPYC).", "rev-vdW-DF2 single point on a slab in our DFT code, with a search for lower electronic states, 3 runs (100 to 116 atoms): 39 to 824 s each on 16 vCPUs (AMD EPYC, Intel Xeon).", "r²SCAN+rVV10 single point on a slab in our DFT code, with a search for lower electronic states, 2 runs (100 to 116 atoms): 264 to 592 s each on 16 vCPUs (AMD EPYC, Intel Xeon).", "optB88-vdW single point on a slab in our DFT code, with a search for lower electronic states, 2 runs (100 to 116 atoms): 166 to 194 s each on 16 vCPUs (AMD EPYC, Intel Xeon).", "RPBE single point on a slab in our DFT code, with a search for lower electronic states, 2 runs (100 to 116 atoms): 112 to 118 s each on 16 vCPUs (AMD EPYC, Intel Xeon).", "searches for saddles and their ends with a learned potential, and not DFT (116 atoms): 24 s on one shared H100.", "rev-vdW-DF2 force constants of an adsorbate by finite differences in our DFT code, 3 runs (116 atoms): 1,501 to 2,265 s each on 16 vCPUs (Intel Xeon)."]}